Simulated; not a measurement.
{"material": "amorphous Al₂O₃ on In₂AsP", "family": "amorphous insulators on silicon, germanium and other cubic channels", "design": {"channel": "In2AsP", "host": "Al", "guest": null, "share": 0.4, "nitrogen": 0}, "what": "one periodic stack of amorphous Al₂O₃ and In₂AsP(001), with two interfaces", "formula": "Al70In48As20O117P20", "method": "A stack is periodic, with two abrupt interfaces on In₂AsP(001), and has no native oxide, interlayer, hydrogen or fixed charge. Both of the channel's faces end in In. The insulator has just enough extra anions to take the electrons of the faces' cut bonds. The channel is an unstrained, ordered cell of eight atoms, and not a random alloy. The insulator was melted and quenched between the faces by the learned potential PET-MAD, with every mass set to 25 u, under restraints that keep the channel whole, its back bonds free of anions, the anions apart and the film unpolarised. Then r²SCAN relaxed it for up to about eight steps at one k-point, with the channel's inner planes held, and lined up the two sides by the potentials at their atoms. The insulator's edges are medians over 6 cells of the glass alone, which PET-MAD quenched and r²SCAN relaxed. They are from PBE0 with 1/ε∞ of exact exchange, in one snapshot of PET-MAD's zero-point and 300 K vibrations. The channel's edges are HSE06's at r²SCAN's lattice, with the valence edge raised as spin–orbit coupling raises r²SCAN's. The code is our DFT code, but for the channel's lattice and spin–orbit shift and the glass's ε∞, which are VASP's.", "check_against_measurements": {"summary": "This method failed its check, against internal photoemission from one group on 12 channels and photoemission from seven groups on silicon. Between channels, a change in the insulator's conduction edge over the channel's valence edge was 0.68 eV off (root mean square), where 0.5 was allowed and predicting no change gives 0.70. A change of insulator was 0.69 eV off for electrons, against 0.64, and 0.87 for holes, against 0.92. Without silica, both were about twice as far off as predicting no change. Against internal photoemission, the conduction edges of insulators other than silica lay 0.5 eV too low on silicon, on average, and 0.5 eV too high on germanium. Barriers for holes were 0.7 eV too high on average, and Al₂O₃'s and HfO₂'s on silicon 0.9 to 2.3 eV too high. Nine of the alloy channels weren't compared, SiGe among them. The channel's gap, which the barrier for electrons subtracts, is unchecked, as are the density, the permittivity and the bonds.", "properties": {}}, "caveats": ["The potential feels no long-range field, and it sets where the ions near the interface end up, and so the interface's dipole. Melting eight pairs again in r²SCAN moved their mean barriers by up to 0.7 eV, and the standard errors leave that out.", "A stack has a gap if r²SCAN gives it over 0.3 eV at its one k-point. The others are averaged in, and the mean is unsound if they are the majority.", "By our own rule, a cell is partly crystallised if its cations' strongest Bragg peak is over half a perfect crystal's. Glassy ones have 0.15 to 0.4 of it, and some lie between.", "The hybrid's gaps of these glasses can miss those of real films by about 2 eV either way. Silica's is 9.9 eV against a measured 8.9 (Afanas'ev and Stesmans, 2000)."], "this_stack": {"electron_barrier_ev": 3.941, "hole_barrier_ev": 2.565, "r2scan_gap_at_one_k_point_ev": 1.003}, "mean_of_all_stacks": {"electron_barrier_ev": 3.245, "hole_barrier_ev": 3.261, "percent_with_a_gap": 100.0}, "partly_crystallised": false, "strongest_bragg_peak_of_the_cations": 0.229, "mean_atom_of_the_channel_faces": {"bonds_to_insulator_anions": 2.312, "bonds_to_insulator_cations": 0.562, "bonds_along_the_face": 0.0, "share_with_under_four_bonds": 0.0}, "largest_force_left_ev_angstrom": 0.047, "quench_ps": 13.8, "structure_from_learned_potential": {"lattice_angstrom": [[12.012, 0.0, 0.0], [0.0, 12.012, 0.0], [0.0, 0.0, 32.933]], "sites_fractional": [["In", 0.0243, 0.0047, 0.4444], ["In", 0.2405, 0.276, 0.4686], ["In", 0.0369, 0.5313, 0.4617], ["In", 0.2534, 0.7459, 0.4339], ["In", 0.5236, 0.9562, 0.4455], ["In", 0.7619, 0.2418, 0.458], ["In", 0.4892, 0.4787, 0.4566], ["In", 0.7979, 0.7969, 0.4702], ["P", 0.1233, 0.381, 0.4143], ["As", 0.3866, 0.1309, 0.421], ["P", 0.1318, 0.8811, 0.3989], ["As", 0.3879, 0.6058, 0.4013], ["P", 0.6343, 0.3732, 0.4138], ["As", 0.874, 0.1239, 0.4077], ["P", 0.6578, 0.854, 0.4025], ["As", 0.8778, 0.6344, 0.4201], ["In", 0.0078, 0.2565, 0.3654], ["In", 0.2644, 0.018, 0.365], ["In", 0.9978, 0.7456, 0.3643], ["In", 0.2405, 0.4933, 0.3629], ["In", 0.506, 0.2494, 0.3677], ["In", 0.7454, 0.0015, 0.3609], ["In", 0.509, 0.7507, 0.3625], ["In", 0.7487, 0.5067, 0.3676], ["P", 0.125, 0.125, 0.3191], ["As", 0.375, 0.375, 0.3191], ["P", 0.125, 0.625, 0.3191], ["As", 0.375, 0.875, 0.3191], ["P", 0.625, 0.125, 0.3191], ["As", 0.875, 0.375, 0.3191], ["P", 0.625, 0.625, 0.3191], ["As", 0.875, 0.875, 0.3191], ["In", 0.004, 0.0, 0.2735], ["In", 0.246, 0.25, 0.2735], ["In", 0.004, 0.5, 0.2735], ["In", 0.246, 0.75, 0.2735], ["In", 0.504, 0.0, 0.2735], ["In", 0.746, 0.25, 0.2735], ["In", 0.504, 0.5, 0.2735], ["In", 0.746, 0.75, 0.2735], ["P", 0.125, 0.375, 0.228], ["As", 0.375, 0.125, 0.228], ["P", 0.125, 0.875, 0.228], ["As", 0.375, 0.625, 0.228], ["P", 0.625, 0.375, 0.228], ["As", 0.875, 0.125, 0.228], ["P", 0.625, 0.875, 0.228], ["As", 0.875, 0.625, 0.228], ["In", 0.004, 0.25, 0.1824], ["In", 0.246, 0.0, 0.1824], ["In", 0.004, 0.75, 0.1824], ["In", 0.246, 0.5, 0.1824], ["In", 0.504, 0.25, 0.1824], ["In", 0.746, 0.0, 0.1824], ["In", 0.504, 0.75, 0.1824], ["In", 0.746, 0.5, 0.1824], ["P", 0.125, 0.125, 0.1368], ["As", 0.375, 0.375, 0.1368], ["P", 0.125, 0.625, 0.1368], ["As", 0.375, 0.875, 0.1368], ["P", 0.625, 0.125, 0.1368], ["As", 0.875, 0.375, 0.1368], ["P", 0.625, 0.625, 0.1368], ["As", 0.875, 0.875, 0.1368], ["In", 0.012, 0.9939, 0.0887], ["In", 0.2476, 0.2449, 0.0924], ["In", 0.0007, 0.5027, 0.0913], ["In", 0.2398, 0.7574, 0.0931], ["In", 0.504, 0.0058, 0.0911], ["In", 0.7434, 0.2496, 0.0903], ["In", 0.5082, 0.4992, 0.0907], ["In", 0.7562, 0.7423, 0.0923], ["P", 0.1199, 0.3667, 0.0496], ["As", 0.3694, 0.1233, 0.0434], ["P", 0.139, 0.8675, 0.0372], ["As", 0.3759, 0.6385, 0.0518], ["P", 0.6332, 0.3829, 0.0435], ["As", 0.8664, 0.1083, 0.045], ["P", 0.6476, 0.8856, 0.0528], ["As", 0.8914, 0.635, 0.0416], ["In", 0.9797, 0.2556, 0.0086], ["In", 0.2866, 0.9686, 0.993], ["In", 0.0317, 0.7317, 0.9869], ["In", 0.2419, 0.5059, 0.0145], ["In", 0.4871, 0.2719, 0.0048], ["In", 0.7819, 0.9514, 0.9965], ["In", 0.5152, 0.7672, 0.0146], ["In", 0.7611, 0.5099, 0.9983], ["O", 0.8208, 0.5942, 0.7782], ["Al", 0.7559, 0.353, 0.7044], ["Al", 0.4057, 0.4315, 0.9412], ["Al", 0.6101, 0.8914, 0.5431], ["Al", 0.6974, 0.6373, 0.6758], ["O", 0.6075, 0.5951, 0.6274], ["O", 0.2556, 0.1104, 0.714], ["Al", 0.2458, 0.2547, 0.7289], ["Al", 0.805, 0.0649, 0.6859], ["Al", 0.3419, 0.6153, 0.7644], ["O", 0.6401, 0.1472, 0.6507], ["Al", 0.9481, 0.8685, 0.918], ["Al", 0.0044, 0.3772, 0.7529], ["Al", 0.3683, 0.0422, 0.7377], ["O", 0.5893, 0.1419, 0.9712], ["Al", 0.9996, 0.8954, 0.5355], ["Al", 0.8814, 0.5682, 0.7306], ["O", 0.9695, 0.2362, 0.7722], ["Al", 0.9273, 0.3463, 0.9335], ["O", 0.3898, 0.1974, 0.8631], ["O", 0.1525, 0.6542, 0.4739], ["Al", 0.9434, 0.2912, 0.8218], ["Al", 0.1611, 0.9956, 0.5926], ["O", 0.2248, 0.281, 0.6732], ["O", 0.4369, 0.8381, 0.8371], ["Al", 0.3873, 0.5032, 0.5291], ["Al", 0.9575, 0.8875, 0.7313], ["Al", 0.0958, 0.711, 0.8688], ["Al", 0.1484, 0.5193, 0.9243], ["O", 0.6539, 0.727, 0.8197], ["O", 0.4728, 0.8444, 0.5382], ["O", 0.4372, 0.4268, 0.8623], ["O", 0.6308, 0.6668, 0.9878], ["Al", 0.4903, 0.2961, 0.8471], ["Al", 0.813, 0.7744, 0.5692], ["O", 0.9057, 0.5378, 0.6053], ["O", 0.3492, 0.4038, 0.4879], ["Al", 0.7668, 0.4911, 0.8874], ["Al", 0.3819, 0.9118, 0.6434], ["O", 0.4359, 0.5314, 0.7277], ["O", 0.6236, 0.9431, 0.8644], ["Al", 0.6935, 0.2565, 0.6211], ["O", 0.2029, 0.8176, 0.8706], ["Al", 0.1373, 0.2994, 0.888], ["O", 0.9609, 0.8376, 0.6826], ["O", 0.7941, 0.4268, 0.5429], ["Al", 0.9381, 0.8869, 0.6355], ["O", 0.6188, 0.3397, 0.7319], ["O", 0.3768, 0.4189, 0.9937], ["Al", 0.7325, 0.9423, 0.7643], ["Al", 0.2294, 0.3681, 0.7954], ["Al", 0.9443, 0.5715, 0.8088], ["O", 0.5893, 0.8795, 0.7663], ["Al", 0.6527, 0.3796, 0.5388], ["O", 0.6079, 0.5611, 0.7789], ["O", 0.6781, 0.9569, 0.945], ["O", 0.8796, 0.4172, 0.728], ["O", 0.2777, 0.495, 0.6569], ["O", 0.7871, 0.1862, 0.5864], ["O", 0.013, 0.4957, 0.5255], ["O", 0.8905, 0.3907, 0.982], ["Al", 0.1616, 0.4009, 0.6512], ["Al", 0.6261, 0.8531, 0.6952], ["O", 0.0175, 0.5864, 0.7541], ["Al", 0.1748, 0.6814, 0.5272], ["O", 0.9242, 0.036, 0.7208], ["Al", 0.7368, 0.9705, 0.8932], ["Al", 0.4167, 0.7601, 0.4999], ["Al", 0.5886, 0.7376, 0.6134], ["O", 0.8411, 0.6738, 0.5319], ["O", 0.1263, 0.1233, 0.4715], ["Al", 0.9623, 0.1211, 0.8996], ["O", 0.346, 0.8964, 0.7384], ["Al", 0.7525, 0.2363, 0.8708], ["Al", 0.0863, 0.3901, 0.5563], ["O", 0.8459, 0.0089, 0.6364], ["O", 0.6666, 0.7742, 0.5697], ["O", 0.2448, 0.5541, 0.5431], ["O", 0.4983, 0.2612, 0.7974], ["O", 0.0152, 0.2264, 0.8647], ["O", 0.5741, 0.705, 0.8948], ["Al", 0.533, 0.4677, 0.6154], ["Al", 0.5079, 0.5584, 0.8751], ["Al", 0.1649, 0.7719, 0.6318], ["Al", 0.9438, 0.6487, 0.6415], ["O", 0.0805, 0.023, 0.5462], ["Al", 0.5911, 0.7134, 0.7696], ["O", 0.0225, 0.4032, 0.6637], ["Al", 0.5793, 0.4864, 0.7349], ["O", 0.6162, 0.3569, 0.5909], ["Al", 0.8861, 0.5413, 0.5509], ["O", 0.2514, 0.9925, 0.9328], ["Al", 0.2717, 0.5455, 0.6005], ["O", 0.798, 0.2021, 0.7107], ["Al", 0.3842, 0.439, 0.6895], ["O", 0.2804, 0.4604, 0.9171], ["Al", 0.8668, 0.1411, 0.7547], ["O", 0.9198, 0.8724, 0.9709], ["O", 0.2992, 0.4967, 0.7982], ["O", 0.0667, 0.7697, 0.5427], ["Al", 0.3207, 0.7501, 0.8446], ["O", 0.4536, 0.0705, 0.9202], ["O", 0.883, 0.76, 0.6142], ["O", 0.489, 0.1223, 0.7219], ["O", 0.5084, 0.5313, 0.9297], ["O", 0.9396, 0.9005, 0.4853], ["O", 0.0767, 0.8898, 0.6144], ["Al", 0.3152, 0.1164, 0.9029], ["O", 0.8456, 0.5593, 0.851], ["O", 0.7436, 0.5526, 0.9352], ["Al", 0.2326, 0.8144, 0.7201], ["O", 0.1509, 0.3616, 0.7479], ["O", 0.2132, 0.2119, 0.9177], ["Al", 0.3529, 0.8061, 0.5734], ["O", 0.5089, 0.9276, 0.6759], ["O", 0.6441, 0.5122, 0.8586], ["O", 0.4386, 0.6183, 0.4982], ["O", 0.8125, 0.1079, 0.8905], ["O", 0.2016, 0.3713, 0.8479], ["O", 0.3786, 0.625, 0.863], ["O", 0.4644, 0.3001, 0.9407], ["O", 0.7883, 0.3453, 0.6486], ["Al", 0.3304, 0.127, 0.8209], ["O", 0.9262, 0.1977, 0.5129], ["O", 0.3875, 0.0699, 0.6492], ["O", 0.2343, 0.6707, 0.7317], ["O", 0.4033, 0.8322, 0.4545], ["O", 0.7096, 0.258, 0.5154], ["O", 0.1676, 0.4303, 0.598], ["O", 0.8354, 0.8709, 0.8886], ["Al", 0.1778, 0.9541, 0.8887], ["O", 0.2881, 0.7744, 0.525], ["O", 0.0846, 0.66, 0.6449], ["O", 0.4561, 0.8006, 0.6144], ["O", 0.2443, 0.7066, 0.803], ["O", 0.3966, 0.0282, 0.7902], ["Al", 0.7817, 0.0352, 0.5875], ["O", 0.6779, 0.7802, 0.652], ["O", 0.2467, 0.05, 0.8574], ["O", 0.2574, 0.8437, 0.6676], ["O", 0.0982, 0.8327, 0.747], ["O", 0.6905, 0.5048, 0.7003], ["Al", 0.5263, 0.0774, 0.672], ["O", 0.6502, 0.0023, 0.5719], ["O", 0.4531, 0.9066, 0.9816], ["O", 0.9919, 0.4247, 0.8061], ["O", 0.4947, 0.4041, 0.6592], ["O", 0.1611, 0.5847, 0.8774], ["O", 0.4145, 0.5048, 0.5841], ["Al", 0.7149, 0.5889, 0.8167], ["O", 0.2932, 0.9268, 0.5947], ["O", 0.6582, 0.8874, 0.4924], ["Al", 0.8495, 0.275, 0.548], ["Al", 0.6163, 0.6305, 0.9377], ["O", 0.8674, 0.9177, 0.5629], ["O", 0.1358, 0.5878, 0.9714], ["O", 0.0556, 0.4042, 0.9167], ["O", 0.2655, 0.2237, 0.7863], ["O", 0.2636, 0.6998, 0.6], ["O", 0.7078, 0.9708, 0.7081], ["Al", 0.5387, 0.191, 0.9226], ["O", 0.4446, 0.7224, 0.772], ["O", 0.168, 0.1127, 0.6209], ["O", 0.965, 0.2056, 0.9441], ["Al", 0.5406, 0.0032, 0.9567], ["O", 0.851, 0.6266, 0.6826], ["Al", 0.9184, 0.3985, 0.6277], ["O", 0.0326, 0.9884, 0.8997], ["Al", 0.2928, 0.4975, 0.858], ["Al", 0.5046, 0.2568, 0.7458], ["Al", 0.4418, 0.8761, 0.7829], ["O", 0.0319, 0.7492, 0.9166], ["Al", 0.1175, 0.6952, 0.7719], ["O", 0.8439, 0.8494, 0.761], ["Al", 0.5791, 0.8095, 0.856], ["O", 0.1443, 0.2808, 0.5266], ["O", 0.7746, 0.068, 0.7848], ["Al", 0.0651, 0.156, 0.5186], ["O", 0.8108, 0.3533, 0.9013], ["O", 0.803, 0.28, 0.826], ["Al", 0.2584, 0.1416, 0.6589], ["O", 0.3786, 0.3218, 0.7254], ["O", 0.6341, 0.7162, 0.7181], ["O", 0.6078, 0.2405, 0.879], ["O", 0.0307, 0.6889, 0.8214], ["O", 0.5421, 0.4467, 0.5177], ["O", 0.9625, 0.3312, 0.5807]]}, "structure_after_r2scan": {"lattice_angstrom": [[12.012, 0.0, 0.0], [0.0, 12.012, 0.0], [0.0, 0.0, 32.933]], "sites_fractional": [["In", 0.0181, 0.9965, 0.444], ["In", 0.226, 0.2711, 0.4706], ["In", 0.0238, 0.526, 0.4622], ["In", 0.2458, 0.7386, 0.4359], ["In", 0.5115, 0.9531, 0.4471], ["In", 0.7651, 0.2338, 0.4621], ["In", 0.4786, 0.4725, 0.4579], ["In", 0.7784, 0.8039, 0.4675], ["P", 0.1166, 0.3775, 0.4146], ["As", 0.3807, 0.1285, 0.4227], ["P", 0.1294, 0.8755, 0.399], ["As", 0.3824, 0.6018, 0.4024], ["P", 0.6336, 0.3687, 0.4161], ["As", 0.8707, 0.1203, 0.4081], ["P", 0.6479, 0.8563, 0.4026], ["As", 0.8677, 0.6336, 0.4209], ["In", 0.0038, 0.2529, 0.3657], ["In", 0.2621, 0.0156, 0.3659], ["In", 0.9928, 0.7402, 0.3651], ["In", 0.236, 0.4892, 0.3635], ["In", 0.5049, 0.2471, 0.3692], ["In", 0.7434, 0.0001, 0.3611], ["In", 0.5031, 0.7447, 0.3628], ["In", 0.7451, 0.5024, 0.3687], ["P", 0.125, 0.125, 0.3191], ["As", 0.375, 0.375, 0.3191], ["P", 0.125, 0.625, 0.3191], ["As", 0.375, 0.875, 0.3191], ["P", 0.625, 0.125, 0.3191], ["As", 0.875, 0.375, 0.3191], ["P", 0.625, 0.625, 0.3191], ["As", 0.875, 0.875, 0.3191], ["In", 0.004, 0.0, 0.2735], ["In", 0.246, 0.25, 0.2735], ["In", 0.004, 0.5, 0.2735], ["In", 0.246, 0.75, 0.2735], ["In", 0.504, 0.0, 0.2735], ["In", 0.746, 0.25, 0.2735], ["In", 0.504, 0.5, 0.2735], ["In", 0.746, 0.75, 0.2735], ["P", 0.125, 0.375, 0.228], ["As", 0.375, 0.125, 0.228], ["P", 0.125, 0.875, 0.228], ["As", 0.375, 0.625, 0.228], ["P", 0.625, 0.375, 0.228], ["As", 0.875, 0.125, 0.228], ["P", 0.625, 0.875, 0.228], ["As", 0.875, 0.625, 0.228], ["In", 0.004, 0.25, 0.1824], ["In", 0.246, 0.0, 0.1824], ["In", 0.004, 0.75, 0.1824], ["In", 0.246, 0.5, 0.1824], ["In", 0.504, 0.25, 0.1824], ["In", 0.746, 0.0, 0.1824], ["In", 0.504, 0.75, 0.1824], ["In", 0.746, 0.5, 0.1824], ["P", 0.125, 0.125, 0.1368], ["As", 0.375, 0.375, 0.1368], ["P", 0.125, 0.625, 0.1368], ["As", 0.375, 0.875, 0.1368], ["P", 0.625, 0.125, 0.1368], ["As", 0.875, 0.375, 0.1368], ["P", 0.625, 0.625, 0.1368], ["As", 0.875, 0.875, 0.1368], ["In", 0.0085, 0.9956, 0.0882], ["In", 0.244, 0.2483, 0.0917], ["In", 0.9969, 0.5057, 0.0908], ["In", 0.2366, 0.7598, 0.0925], ["In", 0.4978, 0.0108, 0.0912], ["In", 0.7417, 0.2508, 0.0899], ["In", 0.5036, 0.5021, 0.0903], ["In", 0.7524, 0.745, 0.092], ["P", 0.1126, 0.3676, 0.0489], ["As", 0.3627, 0.1241, 0.0426], ["P", 0.1301, 0.8682, 0.037], ["As", 0.3682, 0.6374, 0.0508], ["P", 0.6275, 0.3831, 0.0436], ["As", 0.8604, 0.107, 0.0446], ["P", 0.6397, 0.8884, 0.0536], ["As", 0.8835, 0.6357, 0.0412], ["In", 0.9714, 0.2563, 0.0076], ["In", 0.2766, 0.9695, 0.9925], ["In", 0.0194, 0.734, 0.9864], ["In", 0.232, 0.5072, 0.0126], ["In", 0.4807, 0.2736, 0.0044], ["In", 0.7698, 0.9519, 0.9961], ["In", 0.5063, 0.7695, 0.0156], ["In", 0.751, 0.5109, 0.9981], ["O", 0.7993, 0.5923, 0.779], ["Al", 0.7353, 0.3472, 0.7054], ["Al", 0.3911, 0.4308, 0.9414], ["Al", 0.5907, 0.8891, 0.5449], ["Al", 0.676, 0.6371, 0.6769], ["O", 0.5874, 0.5935, 0.6286], ["O", 0.2279, 0.1091, 0.7156], ["Al", 0.2211, 0.2548, 0.7295], ["Al", 0.7949, 0.0566, 0.6886], ["Al", 0.3224, 0.6128, 0.7655], ["O", 0.6046, 0.1517, 0.6499], ["Al", 0.9311, 0.8662, 0.917], ["Al", 0.9854, 0.385, 0.7544], ["Al", 0.342, 0.0417, 0.7387], ["O", 0.5776, 0.1411, 0.9696], ["Al", 0.9772, 0.8912, 0.5354], ["Al", 0.8549, 0.5631, 0.7309], ["O", 0.9508, 0.2383, 0.7727], ["Al", 0.9097, 0.3447, 0.9334], ["O", 0.3721, 0.1963, 0.8638], ["O", 0.1385, 0.6492, 0.474], ["Al", 0.9253, 0.2899, 0.8224], ["Al", 0.1367, 0.9905, 0.5935], ["O", 0.196, 0.2778, 0.6739], ["O", 0.4174, 0.8381, 0.8377], ["Al", 0.3702, 0.5007, 0.5296], ["Al", 0.9383, 0.8844, 0.7342], ["Al", 0.0793, 0.7084, 0.8678], ["Al", 0.1304, 0.5188, 0.9246], ["O", 0.632, 0.7266, 0.8204], ["O", 0.4532, 0.8438, 0.5404], ["O", 0.4185, 0.4265, 0.8645], ["O", 0.6199, 0.6682, 0.9883], ["Al", 0.4707, 0.2967, 0.8474], ["Al", 0.792, 0.7689, 0.5699], ["O", 0.8821, 0.5321, 0.6052], ["O", 0.3332, 0.4008, 0.488], ["Al", 0.7474, 0.489, 0.8877], ["Al", 0.3583, 0.909, 0.6449], ["O", 0.416, 0.5301, 0.7283], ["O", 0.6023, 0.943, 0.8666], ["Al", 0.6705, 0.2538, 0.622], ["O", 0.185, 0.8163, 0.8706], ["Al", 0.1202, 0.2975, 0.8888], ["O", 0.9382, 0.8385, 0.6851], ["O", 0.7751, 0.4207, 0.5422], ["Al", 0.9178, 0.8806, 0.6374], ["O", 0.5973, 0.3372, 0.732], ["O", 0.368, 0.4184, 0.9946], ["Al", 0.7129, 0.9411, 0.7656], ["Al", 0.2111, 0.367, 0.7965], ["Al", 0.9217, 0.5688, 0.8098], ["O", 0.5686, 0.8798, 0.7673], ["Al", 0.6334, 0.3731, 0.5392], ["O", 0.5859, 0.5605, 0.7799], ["O", 0.6647, 0.954, 0.9454], ["O", 0.8569, 0.413, 0.7293], ["O", 0.2569, 0.4921, 0.6572], ["O", 0.7671, 0.1818, 0.588], ["O", 0.9931, 0.4899, 0.5258], ["O", 0.878, 0.3899, 0.9823], ["Al", 0.139, 0.4005, 0.6519], ["Al", 0.6051, 0.8539, 0.6957], ["O", 0.9954, 0.5756, 0.7543], ["Al", 0.1575, 0.6783, 0.5275], ["O", 0.9098, 0.034, 0.7239], ["Al", 0.7198, 0.969, 0.8932], ["Al", 0.4026, 0.7576, 0.5019], ["Al", 0.5668, 0.7359, 0.6147], ["O", 0.8211, 0.6687, 0.5329], ["O", 0.1118, 0.12, 0.4726], ["Al", 0.9446, 0.1194, 0.8996], ["O", 0.3222, 0.8954, 0.7395], ["Al", 0.7339, 0.2347, 0.8709], ["Al", 0.0651, 0.3858, 0.5572], ["O", 0.8278, 0.0043, 0.6377], ["O", 0.6454, 0.7697, 0.5706], ["O", 0.2268, 0.5505, 0.5432], ["O", 0.4744, 0.2655, 0.7974], ["O", 0.9982, 0.2249, 0.8651], ["O", 0.5561, 0.7056, 0.8958], ["Al", 0.5141, 0.466, 0.6161], ["Al", 0.4895, 0.5595, 0.8764], ["Al", 0.1432, 0.7661, 0.6328], ["Al", 0.9212, 0.6411, 0.6413], ["O", 0.057, 0.0196, 0.5466], ["Al", 0.5693, 0.7131, 0.7703], ["O", 0.9998, 0.406, 0.664], ["Al", 0.5595, 0.4848, 0.736], ["O", 0.5974, 0.3558, 0.5915], ["Al", 0.8651, 0.5365, 0.5506], ["O", 0.2332, 0.9902, 0.9329], ["Al", 0.2521, 0.5415, 0.6005], ["O", 0.7797, 0.1965, 0.7107], ["Al", 0.3638, 0.4388, 0.6899], ["O", 0.2632, 0.4615, 0.9196], ["Al", 0.8483, 0.1416, 0.7562], ["O", 0.9068, 0.872, 0.9704], ["O", 0.2819, 0.4949, 0.7994], ["O", 0.0478, 0.7671, 0.5412], ["Al", 0.3024, 0.7488, 0.8446], ["O", 0.4336, 0.0706, 0.922], ["O", 0.8623, 0.7557, 0.6151], ["O", 0.462, 0.1219, 0.7225], ["O", 0.4914, 0.5333, 0.931], ["O", 0.9212, 0.9011, 0.4845], ["O", 0.0545, 0.8827, 0.6148], ["Al", 0.2962, 0.1153, 0.9034], ["O", 0.8248, 0.5602, 0.8518], ["O", 0.7273, 0.5512, 0.9355], ["Al", 0.2111, 0.8102, 0.7213], ["O", 0.1313, 0.364, 0.7494], ["O", 0.1969, 0.2123, 0.9192], ["Al", 0.3314, 0.8034, 0.5746], ["O", 0.4877, 0.9287, 0.6762], ["O", 0.6242, 0.5115, 0.8594], ["O", 0.4225, 0.6157, 0.4991], ["O", 0.7945, 0.1065, 0.8905], ["O", 0.1859, 0.3698, 0.8493], ["O", 0.3607, 0.6249, 0.8637], ["O", 0.4542, 0.3022, 0.9408], ["O", 0.7661, 0.3424, 0.6495], ["Al", 0.3102, 0.1276, 0.8215], ["O", 0.9059, 0.1995, 0.5118], ["O", 0.357, 0.066, 0.651], ["O", 0.2134, 0.666, 0.7328], ["O", 0.3932, 0.8285, 0.4561], ["O", 0.6899, 0.25, 0.5167], ["O", 0.1467, 0.4274, 0.5985], ["O", 0.818, 0.8697, 0.8879], ["Al", 0.1594, 0.9525, 0.8887], ["O", 0.2711, 0.7709, 0.5253], ["O", 0.0612, 0.6559, 0.6457], ["O", 0.4329, 0.7968, 0.6162], ["O", 0.2228, 0.7026, 0.8042], ["O", 0.3747, 0.0278, 0.7909], ["Al", 0.7614, 0.0307, 0.5895], ["O", 0.6566, 0.7798, 0.6527], ["O", 0.2267, 0.0507, 0.858], ["O", 0.2347, 0.8383, 0.6687], ["O", 0.0776, 0.8267, 0.7484], ["O", 0.6723, 0.5054, 0.7025], ["Al", 0.4971, 0.0791, 0.6722], ["O", 0.6297, 0.9978, 0.5747], ["O", 0.4417, 0.9062, 0.982], ["O", 0.9722, 0.4245, 0.8085], ["O", 0.4742, 0.4035, 0.6598], ["O", 0.1443, 0.5824, 0.8774], ["O", 0.3955, 0.5022, 0.5847], ["Al", 0.6936, 0.5888, 0.8175], ["O", 0.2697, 0.9236, 0.5955], ["O", 0.6376, 0.8885, 0.4938], ["Al", 0.8285, 0.2708, 0.5496], ["Al", 0.6008, 0.6307, 0.9385], ["O", 0.8445, 0.9127, 0.5625], ["O", 0.1202, 0.5892, 0.9715], ["O", 0.0386, 0.4027, 0.9171], ["O", 0.2443, 0.2228, 0.787], ["O", 0.2405, 0.6961, 0.6001], ["O", 0.6921, 0.9667, 0.7091], ["Al", 0.5208, 0.1899, 0.9218], ["O", 0.4228, 0.7223, 0.7728], ["O", 0.1379, 0.1061, 0.6226], ["O", 0.948, 0.204, 0.9441], ["Al", 0.5274, 0.0025, 0.9562], ["O", 0.8298, 0.6248, 0.6829], ["Al", 0.8958, 0.3943, 0.6285], ["O", 0.0148, 0.987, 0.8998], ["Al", 0.2755, 0.4968, 0.8587], ["Al", 0.4805, 0.2568, 0.7459], ["Al", 0.4214, 0.8769, 0.7835], ["O", 0.0143, 0.7466, 0.9156], ["Al", 0.0967, 0.688, 0.7724], ["O", 0.8247, 0.8488, 0.764], ["Al", 0.559, 0.8095, 0.8569], ["O", 0.124, 0.277, 0.5275], ["O", 0.7541, 0.0681, 0.7853], ["Al", 0.0454, 0.1527, 0.5188], ["O", 0.7917, 0.3514, 0.9019], ["O", 0.7849, 0.2801, 0.8264], ["Al", 0.2275, 0.1375, 0.6606], ["O", 0.3546, 0.3209, 0.7249], ["O", 0.6122, 0.7168, 0.7188], ["O", 0.5892, 0.2396, 0.8781], ["O", 0.0108, 0.6842, 0.8212], ["O", 0.5241, 0.4425, 0.5186], ["O", 0.9418, 0.3259, 0.5818]]}, "definitions": "The barrier for holes is the channel's valence edge less the insulator's, and that for electrons is the insulator's conduction edge less the channel's. By our own rule, the glass's valence edge passes over one filled level for every 20 anions, which in oxides usually puts it 0.2 to 0.7 eV under the highest, and with nitrogen can put it further. Its conduction edge passes over up to as many empty levels that are spread over fewer than ten atoms.", "run_times": ["r²SCAN and HSE06 on the channel's crystal in our DFT code (8 atoms): 118 s on 16 vCPUs (AMD EPYC).", "melt, quench and vibrations of the glass with PET-MAD, 6 runs (125 atoms): 1,840 to 2,189 s each on 4 vCPUs (Intel Xeon).", "r²SCAN relaxation of the glass in our DFT code, 6 runs (125 atoms): 111 to 282 s each on 16 vCPUs (AMD EPYC, Intel Xeon).", "levels of the glass in our DFT code, once with HSE06 and twice with dielectric-dependent PBE0, 6 runs (125 atoms): 141 to 354 s each on 16 vCPUs (AMD EPYC, Intel Xeon).", "melt and quench of the insulator on the channel with PET-MAD, 10 runs (275 atoms): 788 to 2,687 s each on 16 vCPUs (AMD EPYC, Intel Xeon).", "r²SCAN relaxation of the stack in our DFT code, 10 runs (275 atoms): 160 to 617 s each on 16 vCPUs (AMD EPYC, Intel Xeon)."]}